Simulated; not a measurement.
{"formula": "K3OI", "space_group": "Pm-3m", "property": "point defect", "of": {"defect": "Tm on K's site"}, "method": {"name": "DD-RSH-CAM supercell at one k-point, with the atoms held where r²SCAN+rVV10 left them after a search in PBEsol, and corrected for its size, with the 4f electrons of Tm held in the core, as many as Tm³⁺ has", "program": "VASP 6.6.1, with our DFT code for the band gap and the permittivities, and pydefect 0.10.1 for the correction", "known_error": "This sort of defect wasn't checked systematically, but donors' levels deeper than 0.1 eV were 0.4 eV from measured ones on average, and anion vacancies' 0.2 eV; any level at which the 4f shell of Tm gains or loses an electron is missing, and so is any charge that needs one."}, "notes": ["Charges from +2 to 0 were calculated, in a supercell of 50 atoms whose images lie 11.7 Å apart. There, at one mean-value k-point, away from Γ, VASP relaxed ten defect structures with PBEsol, and then, with r²SCAN+rVV10, the best at each charge that the defect held. A relaxation stops, often at its first step in the second functional, once it is predicted to gain under 4 meV more in the first or 8 meV in the second, and that gain is counted. One that runs out of steps may have up to 50 meV left. The size correction (after Kumagai and Oba) uses a static permittivity of 7.8.", "VASP then ran DD-RSH-CAM on three of the defect's structures and on the perfect cell, with the atoms held. Those are the states that were stable in r²SCAN or might become so, and the hybrid hasn't tested any other charge. The valence-band top is the perfect cell's highest level, moved by r²SCAN's step from its k-point to the true top, and the gap of 4.2 eV is DD-RSH-CAM's by our DFT code. These values leave out spin–orbit coupling, which hardly changes the ground state's gap. DD-RSH-CAM's share of exact exchange falls from 100% at short range to 34% at long range, which is the inverse of the crystal's electronic permittivity, and is half way between at 0.4 Å.", "Only the nearest neighbours are listed, so longer bonds may be left out.", "In our tests on nine oxides of Zn, Cd or main-group metals, DD-RSH-CAM's gap was always wider than the measured one, by 0.7 eV on average. So this gap may be too wide, and levels may lie nearer one edge or both than is given.", "The remaining notes are on the crystal's structure and ground state.", "The gap in r²SCAN+rVV10 is typically 20 to 30% too narrow, by our tests."], "caution": "Some of these results are doubtful; see the notes after them.", "structure": {"cell": {"a": 5.25}, "sites": [["K", "3c", 0, 0.5, 0.5], ["O", "1b", 0.5, 0.5, 0.5], ["I", "1a", 0, 0, 0]], "relaxed_in": "r²SCAN+rVV10", "starting_structure": "a measured one from the Crystallography Open Database"}, "values": {"host_band_gap_eV": 4.24, "stable_charges": [2, 1, 0], "further_charges_may_be_stable": true, "transition_levels": [{"charges": "+2/+1", "above_valence_band_eV": 2.84, "below_conduction_band_eV": 1.4}, {"charges": "+1/0", "above_valence_band_eV": 3.11, "below_conduction_band_eV": 1.12}]}, "ground_state": {"method": "r²SCAN+rVV10", "program": "our DFT code", "energy_above_hull_meV_per_atom": 0, "magnetic_order": "none"}, "notes_on_the_results": {"notes": ["As the Fermi level rises through the gap, the defect's charge goes from +2 to +1, then 0. (+2/+1) lies 2.84 eV above the valence-band top and 1.40 eV below the conduction-band bottom. (+1/0) lies 3.11 eV above the valence-band top and 1.12 eV below the conduction-band bottom. No negative state was found to be stable in the gap.", "Counting from the valence-band top, the study from r²SCAN+rVV10's energies, in HSE06's gap of 2.4 eV, has (+2/+1) at 1.55 eV; (+1/0) at 1.84 eV. That puts (+2/+1) 0.82 eV and (+1/0) 0.53 eV below HSE06's conduction-band bottom.", "At a charge of +2, it has 2 O at 2.06 Å, where K had 2 O at 2.62 Å. At a charge of +1, with one unpaired electron and 66% of the atoms' spin on one Tm, it has 2 O at 2.07 Å, where K had 2 O at 2.62 Å. At a charge of 0, it has 2 O at 2.09 Å, where K had 2 O at 2.62 Å.", "The 4f electrons of Tm are held in the core, so any band edge, level or trapping that they would bring is left out. No run was made at a negative charge, since the search stops where PBEsol shows no level of the defect's own for more electrons, so such a state isn't ruled out.", "The remaining notes are on the crystal's structure and ground state.", "Learned potentials relaxed some other structures of this formula and put them higher, and DFT didn't calculate them, so one may still be lower."]}, "run_times": {"this_property": ["Our DFT code, r²SCAN DFPT permittivity and Born charges with their ground state (5 atoms, 5×5×5 k-mesh, further k-points of its own for the field's response): 18 s on 4 vCPUs (AMD EPYC).", "Our DFT code, RPA@r²SCAN dielectric matrix at one q-point with its ground state (5 atoms, 4 k-points, 1,299 empty bands, 150 eV screening cutoff): 8 s on 16 vCPUs (AMD EPYC).", "Our DFT code, DD-RSH-CAM single point (5 atoms, 54 k-points): 15 s on 16 vCPUs (AMD EPYC).", "Our DFT code, r²SCAN single point, 2 runs (5 atoms): 5 s (54 k-points) and 5 s (256 k-points) on 4 vCPUs (AMD EPYC).", "Our DFT code, r²SCAN single point with band energies, 2 runs (5 atoms, 54 k-points): 5 s (bands at 2 k-points) and 7 s (bands at 36 k-points) on 4 vCPUs (AMD EPYC).", "Our DFT code, HSE06 single point (5 atoms, 54 k-points): 9 s on 16 vCPUs (AMD EPYC).", "Our DFT code, r²SCAN single point with band energies (5 atoms, 128 k-points, bands at 4 k-points): 6 s on 4 vCPUs (AMD EPYC).", "Our DFT code, r²SCAN DFPT Γ-point phonons, permittivity and Born charges with their ground state (5 atoms, 5×5×5 k-mesh, further k-points of its own for the field's response): 32 s on 4 vCPUs (AMD EPYC).", "pydefect, finite-size charge corrections, 10 runs: 1 to 3 s each on 4 vCPUs (AMD EPYC), summing to 21 s.", "Its runs, timed or not, include those on the perfect crystal, and the semilocal search for the defect's structures."]}}